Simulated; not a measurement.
{"formula": "EuSnI4", "space_group": "P2/m", "property": "magnetic ground state among collinear orders", "method": {"name": "r²SCAN+rVV10", "program": "dft", "known_error": "On compounds whose moments are Eu's in our tests, it told rightly whether a magnet has a net moment or is an antiferromagnet in 40 of 65, gave a net moment to 25 of the 51 antiferromagnets, and gave moments to all 6 that have no magnetic order. Its competing phases and elements may have used any of our builds. Put on one zero, their energies agreed within 0.13 meV per atom in nine of ten, but about one magnetic run in fifty ended in another state."}, "notes": ["The moments are spins alone, and a site's is that within a sphere whose radius is about 0.4 of its atom's shortest bond.", "The values with spin–orbit coupling rest on a further run, with no atom moved and the spins started along c. All the others leave it out.", "r²SCAN can make the volume of a compound of divalent Eu 5% too small.", "r²SCAN puts europium's filled 4f states too high, so the real gap may be much wider than r²SCAN's.", "With spin–orbit coupling a gap in r²SCAN+rVV10 is usually too narrow, so it needn't be nearer the real one than the gap without."], "caution": "Some of these results are doubtful; see the notes after them.", "structure": {"cell": {"a": 6.978, "b": 4.557, "c": 7.949, "beta": 90.3}, "sites": [["Eu", "1a", 0, 0, 0], ["Sn", "1f", 0, 0.5, 0.5], ["I", "2m", 0.26, 0, 0.337], ["I", "2n", 0.2631, 0.5, 0.8296]], "relaxed_in": "r²SCAN+rVV10", "starting_structure": "a calculated one from the Alexandria database"}, "values": {"magnetic_order": "ferromagnetic", "kind_of_order_is_decided_in_this_method": false, "net_moment_μB_per_formula_unit": 7.0, "magnetisation_T": 0.32, "site_moments_μB": {"Eu": 6.92}, "with_spin_orbit": {"sizes_of_spin_moments_μB": {"Eu": 6.9}, "net_spin_moment_μB_per_formula_unit": 6.98}, "without_it_on_the_same_k_points": {"sizes_of_spin_moments_μB": {"Eu": 6.92}, "net_spin_moment_μB_per_formula_unit": 7.0}, "list_of_orders": [{"order": "spins opposed in none of the Eu–Eu pairs at 4.56 Å, all at 6.98 Å and all at 7.95 Å", "energy_meV_per_magnetic_atom": -0.1}, {"order": "spins opposed in none of the Eu–Eu pairs at 4.56 Å, none at 6.98 Å and all at 7.95 Å", "energy_meV_per_magnetic_atom": -0.1}, {"order": "spins opposed in none of the Eu–Eu pairs at 4.56 Å, all at 6.98 Å and none at 7.95 Å", "energy_meV_per_magnetic_atom": 0.0}, {"order": "parallel spins", "energy_meV_per_magnetic_atom": 0}, {"order": "spins opposed in all of the Eu–Eu pairs at 4.56 Å, none at 6.98 Å and none at 7.95 Å", "energy_meV_per_magnetic_atom": 2.8}]}, "ground_state": {"method": "r²SCAN+rVV10", "program": "dft", "energy_above_hull_meV_per_atom": 5}, "notes_on_the_results": {"notes": ["By their coarse meshes of k-points, the list's energies can be several meV off.", "The magnetic order is undecided, since the lowest states are too close to rank with confidence. One of them has opposed spins and no net moment, and the values are for another.", "No state is clearly lower than this one, of those found from 12 collinear starts. The list's distances and energies, per Eu, are from rougher runs with fewer k-points, on the structure relaxed from parallel spins. With the full k-points, and relaxed only where that promised a gain, the best other state lies 0.1 meV per Eu lower. That is so slight that parallel spins are shown by convention. In the rougher runs, an opposed order at +2.9 meV per Eu has a gap in r²SCAN+rVV10 that is 0.07 eV wider than parallel spins'. The list leaves out further states, from +2.8 up."]}}